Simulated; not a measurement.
{"formula": "NaTbSi2O6", "space_group": "P2_1/c", "property": "Bader charges", "method": {"name": "r²SCAN, with Bader's analysis of the density", "program": "our DFT code", "known_error": "In our tests on ten compounds of lanthanides with 4f in the core, our DFT code's charge on the lanthanide was 0.03 to 0.08 e higher than VASP's, and no other element's differed by more."}, "notes": ["Sites are numbered by element in the order of the structure's list, and are given only where an element's atoms differ by 0.05 e or more.", "A Bader charge is not an oxidation state: in a salt it's usually smaller, and in an alloy it also counts how the atoms share the space.", "Our own script averages the atoms' charges, and gives any maximum of the density on a bond between two like atoms of a non-metal or metalloid to those atoms.", "The remaining notes are on the crystal's structure and ground state.", "Tb is calculated as trivalent, with its 4f electrons held in the core, so their moment and levels are left out. Its PAW file is pslibrary's, regenerated with an added f projector that was set by agreement with VASP.", "Tb's filled 4f level can really lie above the anions' bands, and narrow the gap greatly.", "The gap in r²SCAN is usually too narrow, unless a real 4f level lies inside it."], "structure": {"cell": {"a": 5.42, "b": 13.767, "c": 7.614, "beta": 109.69}, "sites": [["Na", "4e", 0.1357, 0.2287, 0.0521], ["Tb", "4e", 0.0189, 0.5073, 0.7523], ["Si", "4e", 0.4187, 0.6374, 0.0669], ["Si", "4e", 0.4286, 0.6412, 0.6429], ["O", "4e", 0.2015, 0.5615, 0.0802], ["O", "4e", 0.2121, 0.5673, 0.5157], ["O", "4e", 0.268, 0.136, 0.8337], ["O", "4e", 0.2856, 0.1239, 0.3027], ["O", "4e", 0.3147, 0.7482, 0.0813], ["O", "4e", 0.3868, 0.6229, 0.8451]], "relaxed_in": "r²SCAN", "starting_structure": "a calculated one from the Materials Project"}, "values": {"mean_charges_e": {"Na": 0.9, "Tb": 2.29, "Si": 3.32, "O": -1.64}, "charges_of_unlike_sites_e": {"O1": -1.59, "O2": -1.6, "O3": -1.63, "O4": -1.62, "O5": -1.71, "O6": -1.7}, "mean_basin_volumes_Å3": {"Na": 9.3, "Tb": 13.9, "Si": 2.8, "O": 17.5}}, "ground_state": {"method": "r²SCAN", "program": "our DFT code", "energy_above_hull_meV_per_atom": 0, "magnetic_order_without_4f_moments": "none"}, "run_times": {"this_property": ["Our DFT code, r²SCAN single point with Bader charges (40 atoms, 80 k-points): 36 s on 16 vCPUs (AMD EPYC)."]}}